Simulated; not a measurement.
{"formula": "LuPdBi", "space_group": "F-43m", "property": "relaxed structure and formation energy", "method": {"name": "r²SCAN", "program": "dft", "known_error": "On compounds other than oxides and halides in our tests, it missed measured formation enthalpies by 0.06 eV per atom and volumes by 1.6% on average. Its competing phases and elements may have used any of our builds. Put on one zero, their energies agreed within 0.13 meV per atom in nine of ten, but about one magnetic run in fifty ended in another state."}, "notes": ["A learned potential took the relaxation's first steps, and DFT finished it. No distortion of lower symmetry was looked for, except any that an order of spins or orbitals brings, so the crystal may be unstable against one.", "The hull is built from a list of measured and predicted phases of these elements, in the same method. Most of those were relaxed by a learned potential and then loosely by DFT, which in a few left the potential's cell as it was.", "In our tests the cohesive energies of 22 transition metals missed by 0.4 eV per atom on average, and a compound carries its elements' errors in proportion.", "Without spin–orbit coupling, which lowers free atoms of Tl, Pb, Bi and Po, the cohesive energy is too high.", "The formation energy is relative to hcp Lu (ferromagnetic in r²SCAN, unlike the real metal; the moments lower that metal by about 25 meV per Lu atom), fcc Pd (ferromagnetic in r²SCAN, unlike the real metal; the moments lower that metal by about 10 meV per Pd atom) and rhombohedral Bi.", "Our list of phases has no other structure of this formula, so none was compared.", "The relaxed crystal is itself among the listed phases, one from the Materials Project."], "caution": "Some of these results are doubtful; see the notes after them.", "structure": {"cell": {"a": 6.606}, "sites": [["Lu", "4a", 0, 0, 0], ["Pd", "4c", 0.25, 0.25, 0.25], ["Bi", "4b", 0.5, 0.5, 0.5]], "relaxed_in": "r²SCAN", "before_relaxation": {"source": "a calculated one from the Materials Project", "space_group": "F-43m", "cell": {"a": 6.598}, "sites": [["Lu", "4a", 0, 0, 0], ["Pd", "4c", 0.25, 0.25, 0.25], ["Bi", "4b", 0.5, 0.5, 0.5]]}}, "values": {"formation_energy_eV_per_atom": -0.959, "energy_above_hull_meV_per_atom": 0, "cohesive_energy_eV_per_atom": 4.53, "band_gap_eV": 0.0, "states_at_fermi_level_per_eV_per_atom": 0.013, "unenhanced_sommerfeld_coefficient_mJ_per_K2_per_mol_of_atoms": 0.03, "density_g_per_cm3": 11.3, "volume_Å3_per_atom": 24.02, "magnetic_order": "none", "formation_energy_with_spin_orbit_eV_per_atom": -0.919, "band_gap_with_spin_orbit_eV": 0.0, "states_at_fermi_level_with_spin_orbit_per_eV_per_atom": 0.03, "dimensions_of_bonding": 3, "is_polar": false, "nearest_neighbours_Å": {"Lu–Pd": 2.86, "Pd–Bi": 2.86}, "neighbours": {"Lu": "4 Pd at 2.86 Å and 6 Bi at 3.30 Å", "Pd": "4 Lu at 2.86 Å and 4 Bi at 2.86 Å", "Bi": "4 Pd at 2.86 Å and 6 Lu at 3.30 Å"}, "lowest_mixture_of_other_formulas": [{"formula": "LuBi", "space_group": "Fm-3m", "share_of_atoms": 0.476, "formation_energy_eV_per_atom": -0.913, "structure_is_from": "the Materials Project"}, {"formula": "LuPd3", "space_group": "Pm-3m", "share_of_atoms": 0.381, "formation_energy_eV_per_atom": -0.918, "structure_is_from": "the Materials Project"}, {"formula": "PdBi2", "space_group": "Fm-3m", "share_of_atoms": 0.143, "formation_energy_eV_per_atom": -0.214, "structure_is_from": "Alexandria"}], "energy_above_that_mixture_meV_per_atom": -144}, "notes_on_the_results": {"notes": ["The values with spin–orbit coupling rest on a further run, with no atom moved. All the others leave it out. In our tests on four compounds of Pb, formation energies lay 0.12 eV per atom below measured enthalpies on average without the coupling, and 0.03 below with it. The states vary steeply with energy near the Fermi level, so their average can be far from the density at that level itself.", "The states at the Fermi level are averaged over about 0.1 eV. The mesh of k-points doesn't resolve so few, so they and the Sommerfeld coefficient are only rough.", "The PdBi₂ in the mixture lies 18 meV per atom below a measured form, which is in space group C2/m (COD 9012855).", "No lower state came from starting with parallel spins.", "Any gap is under 0.05 eV, as the valence and conduction bands touch or nearly do. They are at most 0.01 eV apart.", "With spin–orbit coupling it has no gap, as the valence and conduction bands touch. Without it there is none, as they touch.", "Its bands, in r²SCAN, touch or overlap only slightly, and that functional can close a real gap."]}, "run_times": {"relaxation_and_ground_state": ["r²SCAN single point, 4 runs (3 atoms): from 3 s (432 k-points, light settings) to 5 s (432 k-points, spin-polarised, light settings) on 4 vCPUs, summing to 18 s.", "r²SCAN relaxation, 2 runs (3 atoms): 7 s (8×8×8 k-mesh, 4 steps) and 12 s (14×14×14 k-mesh, 3 steps) on 4 vCPUs.", "r²SCAN single point with band energies, 3 runs (3 atoms, 9×9×9 k-mesh): from 6 s (bands at 2 k-points) to 17 s (bands at 332 k-points) on 4 vCPUs (Intel Xeon), summing to 31 s.", "r²SCAN single point with density of states (3 atoms, 12×12×12 k-mesh): 7 s on 4 vCPUs (Intel Xeon 6975P-C).", "r²SCAN+SOC single point with density of states (3 atoms, 12×12×12 k-mesh): 36 s on 4 vCPUs (AMD EPYC 9R45).", "r²SCAN+SOC single point with band energies (3 atoms, 12×12×12 k-mesh, bands at 8 k-points): 14 s on 4 vCPUs (AMD EPYC 9R45).", "Together these used 8.3 vCPU-minutes."]}}